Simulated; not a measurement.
{"formula": "AgZnInF6", "space_group": "P-31c", "property": "lattice thermal conductivity", "of": {"temperature_K": 300}, "method": {"name": "the phonons' Boltzmann equation with three-phonon, four-phonon and isotope scattering, and wave-like tunnelling between branches, on forces from r²SCAN", "program": "The DFT code, phono3py 4.13 and FourPhonon 1.3, with our own scripts for the force constants", "known_error": "In our test of r²SCAN near 300 K on 7 crystals with such strongly damped phonons, it was typically a factor of 1.4 from the measured value, and mostly too low."}, "notes": ["The crystal is taken as perfectly ordered, and any mixing of its elements on one kind of site, as in a solid solution, would usually lower the conductivity, and greatly if their masses differ widely.", "The conductivity is a mean over directions, for the perfect lattice as it is at 0 K, whether or not that survives to this temperature.", "The force constants were fitted to the forces in 78 randomly displaced supercells, with Born charges found by perturbation theory with r²SCAN.", "The strongest bonds set the cubic forces' share, which says little of a loosely held atom.", "The carriers' medians are weighted by the heat that each mode carries, and that of the free path needn't be the product of the other two. These medians follow whichever modes still carry the heat, so more scattering can raise them.", "Branches are counted from the lowest at each wavevector.", "The phonons' mesh has 405 wavevectors, and a listed mode's share of the heat is that of all its equivalent wavevectors together. The modes nearest Γ also stand for the longer waves that the mesh misses, so their shares, and those of the lowest frequencies, depend on the mesh. The four-phonon rates are sampled at random, so the lifetime and share of a mode that is scattered mostly that way can be far off.", "Tunnelling between branches is in the conductivity, and is left out of the shares of the heat and of the medians.", "Wavevectors q are in the reciprocal axes of the conventional cell.", "The remaining notes are on the crystal's structure and ground state.", "r²SCAN puts Cu's and Ag's filled d levels too high, so such a compound's gap is typically 1 to 2 eV too narrow, and can close."], "caution": "Some of these results are doubtful; see the notes after them.", "values": {"conductivity_W_per_m_K": 1.3, "conductivity_by_axis_W_per_m_K": {"a": 1.5, "b": 1.5, "c": 0.89}, "isotopically_pure_conductivity_W_per_m_K": 1.3, "conductivity_in_100_nm_grains_W_per_m_K": 1.2, "conductivity_by_axis_within_one_100_nm_grain_W_per_m_K": {"a": 1.4, "b": 1.4, "c": 0.82}, "frequency_below_which_heat_is_carried_in_100_nm_grains_cm-1": {"50%": 42, "90%": 197}, "percent_of_heat_by_the_lowest_three_branches_in_100_nm_grains": 48, "lattice_thermal_diffusivity_mm2_per_s": 0.53, "isochoric_heat_capacity_MJ_per_m3_K": 2.49, "heat_carriers": {"median_free_path_nm": 5.8, "median_speed_km_per_s": 1.5, "median_lifetime_ps": 3.6, "percent_of_heat_capacity_that_carries_half_the_heat": 1.6}, "frequency_below_which_heat_is_carried_cm-1": {"50%": 39, "90%": 187}, "percent_of_heat_by_frequency_cm-1": {"0 to 50": 63, "50 to 100": 17, "100 to 150": 6, "150 to 200": 5, "200 to 250": 2, "250 to 300": 1, "300 to 350": 1, "350 to 400": 2, "over 400": 3}, "percent_of_heat_by_branch": {"1": 16, "2": 22, "3": 16, "4": 10, "5": 5, "6": 3, "7 to 54": 28}, "modes_that_carry_the_most_heat": [{"branch": 3, "at": "q = (1/9, 0, 0)", "equivalent_wavevectors": 6, "frequency_cm-1": 35, "speed_km_per_s": 4.4, "lifetime_ps": 9.4, "percent_of_heat": 8.2}, {"branch": 2, "at": "q = (1/9, 0, 1/5)", "equivalent_wavevectors": 12, "frequency_cm-1": 18, "speed_km_per_s": 2.1, "lifetime_ps": 14, "percent_of_heat": 4.6}, {"branch": 4, "at": "q = (1/9, 0, 1/5)", "equivalent_wavevectors": 12, "frequency_cm-1": 39, "speed_km_per_s": 3.5, "lifetime_ps": 4.2, "percent_of_heat": 3.9}, {"branch": 2, "at": "q = (1/9, 0, 0)", "equivalent_wavevectors": 6, "frequency_cm-1": 16, "speed_km_per_s": 2.1, "lifetime_ps": 18, "percent_of_heat": 3.4}, {"branch": 1, "at": "q = (1/9, 0, 1/5)", "equivalent_wavevectors": 12, "frequency_cm-1": 16, "speed_km_per_s": 1.6, "lifetime_ps": 18, "percent_of_heat": 3.3}, {"branch": 1, "at": "q = (1/9, 0, 0)", "equivalent_wavevectors": 6, "frequency_cm-1": 11, "speed_km_per_s": 1.3, "lifetime_ps": 36, "percent_of_heat": 2.6}, {"branch": 3, "at": "q = (0, 0, 1/5)", "equivalent_wavevectors": 2, "frequency_cm-1": 19, "speed_km_per_s": 2.7, "lifetime_ps": 18, "percent_of_heat": 1.9}, {"branch": 2, "at": "q = (1/9, 1/9, 0)", "equivalent_wavevectors": 6, "frequency_cm-1": 25, "speed_km_per_s": 1.9, "lifetime_ps": 15, "percent_of_heat": 1.8}], "heat_capacity_weighted_anharmonic_linewidth_percent_of_frequency": 5.9, "cubic_forces_at_classical_thermal_displacements_percent_of_harmonic": 24, "four_phonon_percent_of_heat_carrying_phonons_scattering": 18, "tunnelling_percent_of_conductivity": 27}, "structure": {"cell": {"a": 5.514, "c": 9.975}, "sites": [["Ag", "2b", 0, 0, 0], ["Zn", "2c", "1/3", "2/3", 0.25], ["In", "2d", "2/3", "1/3", 0.25], ["F", "12i", 0.0069, 0.3722, 0.1404]], "relaxed_in": "r²SCAN", "starting_structure": "a calculated one from the Alexandria database"}, "ground_state": {"method": "r²SCAN", "program": "dft", "energy_above_hull_meV_per_atom": 37, "magnetic_order": "none"}, "notes_on_the_results": {"notes": ["The conductivity would be 18% higher without four-phonon scattering, and unchanged in the relaxation-time approximation.", "Our own correction for the longest sound waves, which phono3py's mesh samples poorly, gives 9% of the conductivity.", "The grains' walls are taken to scatter every phonon. The conductivity in grains includes 0.35 W/(m K) of tunnelling, which was calculated again with the walls' scattering added to the modes' widths. The values by axis within one grain include tunnelling.", "Tunnelling isn't calculated again for the mean values without four-phonon scattering and with one isotope of each element, but is held at 0.35 W/(m K).", "By the fitted force constants, the lowest optical mode at Γ is 45 cm⁻¹, moving the atoms mostly perpendicular to c, with 40% of its kinetic energy on In, 38% on F and 22% on Zn; and the lowest mode of the waves that double the cell, at A, is 27 cm⁻¹, moving the atoms mostly perpendicular to c, with 30% of its kinetic energy on In, 30% on F, 22% on Ag and 17% on Zn. Under 40 cm⁻¹ the fit can be off by tens of cm⁻¹, and can hide a weak instability. A mode can be low because its atoms are heavy, so these shares needn't show which atom is held most loosely.", "At 300 K its phonons are strongly damped. Heat then also shifts their frequencies, which is left out, and can change the value by a third or more.", "A separate calculation of its harmonic spectrum, by frozen waves, found no imaginary mode at its own wavevectors."]}, "run_times": {"this_property": ["Drawing of randomly displaced supercells: 2 s on 4 vCPUs (AMD EPYC).", "r²SCAN single point, 76 runs: from 8 s (54 atoms, 2×2×2 k-mesh) to 21 s (90 atoms, 6 k-points) on 16 vCPUs, summing to 16 min.", "r²SCAN single point, 6 runs (54 atoms, 6 k-points): 19 to 21 s each on 4 vCPUs (AMD EPYC), summing to 2.0 min.", "r²SCAN DFPT permittivity and Born charges with their ground state (18 atoms, 75 k-points, further k-points of its own for the field's response): 33 s on 16 vCPUs (AMD EPYC).", "phono3py and FourPhonon, phonon Boltzmann transport with three-phonon scattering and randomly sampled four-phonon processes, after a fit of force constants to given forces (18 atoms, 405 three-phonon q-points): 4.4 min on 16 vCPUs (AMD EPYC).", "Together these used 5.8 vCPU-hours."]}}